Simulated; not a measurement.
{"series": "A molecule breaks one of a surface atom's bonds (the etchant: CH₃F; the proton's relay: none; the surface: amorphous SiO₂ with 4.1 F per nm²; the site: 2; the atom's end groups at first: F₂; the kind of bond: one to the solid; the earlier steps' gas: HF)", "what_changes": "the number of earlier steps on that atom", "about": "These values are gathered from the members' own records, and the series may have further members that aren't given here. A pair of members is compared in the methods that have both. The methods disagree on it if two put it in opposite orders, each by more than any stated margin, and it's otherwise too close to tell if one is within that margin. Signs are counted likewise. A percentage is null where the mean size is within the margin. Agreement between methods doesn't show that they're right.", "quantities": [{"quantity": "the barrier from the lowest earlier minimum on the surface to the saddle, in eV", "methods_and_checks": ["Plane-wave PAW DFT on slabs in VASP 6.6.1, with no zero-point terms. A learned potential proposed the structures, r²SCAN+rVV10 converged them, and any other method is a single point on those. Where 17 saddles from the same search were set against experiments, mostly for small molecules on silicon and metals, r²SCAN+rVV10's energy from the gas was off by 0.38 eV on average (70% of their mean size), and too low in 16. Against seven measured activation energies of eliminations from silanes, halodisilanes and germanes in the gas, r²SCAN+rVV10 with zero-point terms was off by 0.18 eV on average (8%), and missed our mark on the changes between like reactions (0.28 eV off, or about 100% of their mean size). On those molecules ωB97M-V (7%) and CCSD(T) (5%) met our marks. The highest step of one atom's removal didn't predict the measured activation energies of eight whole etches of Si and SiO₂, and missed our mark. Three of those, all by halogens or their atoms, had a stage for which no path to a stable product was found, and the other five were off by 0.8 eV on average (about 80%). These checks, and any counts of repeated searches, are from calculations in our DFT code, another code. The quickest 26 of 28 steps that were searched afresh in both codes had the same sort of outcome, though in one a search found only a part of the path. Their r²SCAN+rVV10 barriers and other energies differed by a mean 0.018 eV (under 2%), and by at most 0.05 eV but for two reaction energies (0.13 and 0.28 eV), whose searches probably found different products. The other 2 weren't compared. RPBE has no dispersion term, so can put a state that dispersion binds, as it does a large adsorbed molecule, far too high. The methods' agreement is therefore also counted without it. A value “on a cluster” is a hybrid's on the slab, corrected to the named method on a cluster that is cut from it, and so isn't independent of that hybrid's."], "members": [{"member": "0, (*O)₂SiF₂, bond to *O (a back bond)", "note": "Its own record lists a doubt.", "r²SCAN+rVV10": 2.36, "CCSD(T) on a cluster": 2.66, "HSE06-D3(BJ)": 2.62, "rev-vdW-DF2": 2.29, "RPBE": 2.54, "ωB97M-V on a cluster": 2.52}, {"member": "1, (*O)SiF₃, bond to *O (a back bond)", "note": "Its own record lists a doubt.", "r²SCAN+rVV10": 2.18, "CCSD(T) on a cluster": 2.54, "HSE06-D3(BJ)": 2.47, "rev-vdW-DF2": 2.15, "RPBE": 2.68, "ωB97M-V on a cluster": 2.4}], "agreement": {"margin": 0.03, "all methods but CCSD(T) on a cluster and RPBE and ωB97M-V on a cluster": {"on_each_member's_sign": {"agree": 2, "disagree": 0}, "on_each_pair's_order": {"agree": 1, "disagree": 0}}, "all methods": {"on_each_member's_sign": {"agree": 2, "disagree": 0}, "on_each_pair's_order": {"agree": 0, "disagree": 1}}, "HSE06-D3(BJ) against r²SCAN+rVV10": {"on_each_member's_sign": {"agree": 2, "disagree": 0}, "on_each_pair's_order": {"agree": 1, "disagree": 0}, "mean_difference": 0.275, "mean_absolute_difference_as_percent_of_the_mean_size": 12.1, "mean_absolute_difference_in_changes_between_members_as_percent_of_their_mean_size": 16.7}, "rev-vdW-DF2 against r²SCAN+rVV10": {"on_each_member's_sign": {"agree": 2, "disagree": 0}, "on_each_pair's_order": {"agree": 1, "disagree": 0}, "mean_difference": -0.05, "mean_absolute_difference_as_percent_of_the_mean_size": 2.2, "mean_absolute_difference_in_changes_between_members_as_percent_of_their_mean_size": 22.2}, "CCSD(T) on a cluster against r²SCAN+rVV10": {"on_each_member's_sign": {"agree": 2, "disagree": 0}, "on_each_pair's_order": {"agree": 1, "disagree": 0}, "mean_difference": 0.33, "mean_absolute_difference_as_percent_of_the_mean_size": 14.5, "mean_absolute_difference_in_changes_between_members_as_percent_of_their_mean_size": 33.3}, "RPBE against r²SCAN+rVV10": {"on_each_member's_sign": {"agree": 2, "disagree": 0}, "on_each_pair's_order": {"agree": 0, "disagree": 1}, "mean_difference": 0.34, "mean_absolute_difference_as_percent_of_the_mean_size": 15.0, "mean_absolute_difference_in_changes_between_members_as_percent_of_their_mean_size": 177.8}, "ωB97M-V on a cluster against r²SCAN+rVV10": {"on_each_member's_sign": {"agree": 2, "disagree": 0}, "on_each_pair's_order": {"agree": 1, "disagree": 0}, "mean_difference": 0.19, "mean_absolute_difference_as_percent_of_the_mean_size": 8.4, "mean_absolute_difference_in_changes_between_members_as_percent_of_their_mean_size": 33.3}}}, {"quantity": "the largest rise on the whole way from the reactants to the products, any desorption included, in eV", "methods_and_checks": ["Plane-wave PAW DFT on slabs in VASP 6.6.1, with no zero-point terms. A learned potential proposed the structures, r²SCAN+rVV10 converged them, and any other method is a single point on those. Where 17 saddles from the same search were set against experiments, mostly for small molecules on silicon and metals, r²SCAN+rVV10's energy from the gas was off by 0.38 eV on average (70% of their mean size), and too low in 16. Against seven measured activation energies of eliminations from silanes, halodisilanes and germanes in the gas, r²SCAN+rVV10 with zero-point terms was off by 0.18 eV on average (8%), and missed our mark on the changes between like reactions (0.28 eV off, or about 100% of their mean size). On those molecules ωB97M-V (7%) and CCSD(T) (5%) met our marks. The highest step of one atom's removal didn't predict the measured activation energies of eight whole etches of Si and SiO₂, and missed our mark. Three of those, all by halogens or their atoms, had a stage for which no path to a stable product was found, and the other five were off by 0.8 eV on average (about 80%). These checks, and any counts of repeated searches, are from calculations in our DFT code, another code. The quickest 26 of 28 steps that were searched afresh in both codes had the same sort of outcome, though in one a search found only a part of the path. Their r²SCAN+rVV10 barriers and other energies differed by a mean 0.018 eV (under 2%), and by at most 0.05 eV but for two reaction energies (0.13 and 0.28 eV), whose searches probably found different products. The other 2 weren't compared. RPBE has no dispersion term, so can put a state that dispersion binds, as it does a large adsorbed molecule, far too high. The methods' agreement is therefore also counted without it. A value “on a cluster” is a hybrid's on the slab, corrected to the named method on a cluster that is cut from it, and so isn't independent of that hybrid's."], "members": [{"member": "0, (*O)₂SiF₂, bond to *O (a back bond)", "note": "Its own record lists a doubt.", "r²SCAN+rVV10": 2.36, "CCSD(T) on a cluster": 2.66, "HSE06-D3(BJ)": 2.62, "rev-vdW-DF2": 2.29, "RPBE": 2.8, "ωB97M-V on a cluster": 2.52}, {"member": "1, (*O)SiF₃, bond to *O (a back bond)", "note": "Its own record lists a doubt.", "r²SCAN+rVV10": 2.18, "CCSD(T) on a cluster": 2.54, "HSE06-D3(BJ)": 2.47, "rev-vdW-DF2": 2.15, "RPBE": 2.88, "ωB97M-V on a cluster": 2.4}], "agreement": {"margin": 0.03, "all methods but CCSD(T) on a cluster and RPBE and ωB97M-V on a cluster": {"on_each_member's_sign": {"agree": 2, "disagree": 0}, "on_each_pair's_order": {"agree": 1, "disagree": 0}}, "all methods": {"on_each_member's_sign": {"agree": 2, "disagree": 0}, "on_each_pair's_order": {"agree": 0, "disagree": 1}}, "HSE06-D3(BJ) against r²SCAN+rVV10": {"on_each_member's_sign": {"agree": 2, "disagree": 0}, "on_each_pair's_order": {"agree": 1, "disagree": 0}, "mean_difference": 0.275, "mean_absolute_difference_as_percent_of_the_mean_size": 12.1, "mean_absolute_difference_in_changes_between_members_as_percent_of_their_mean_size": 16.7}, "rev-vdW-DF2 against r²SCAN+rVV10": {"on_each_member's_sign": {"agree": 2, "disagree": 0}, "on_each_pair's_order": {"agree": 1, "disagree": 0}, "mean_difference": -0.05, "mean_absolute_difference_as_percent_of_the_mean_size": 2.2, "mean_absolute_difference_in_changes_between_members_as_percent_of_their_mean_size": 22.2}, "CCSD(T) on a cluster against r²SCAN+rVV10": {"on_each_member's_sign": {"agree": 2, "disagree": 0}, "on_each_pair's_order": {"agree": 1, "disagree": 0}, "mean_difference": 0.33, "mean_absolute_difference_as_percent_of_the_mean_size": 14.5, "mean_absolute_difference_in_changes_between_members_as_percent_of_their_mean_size": 33.3}, "RPBE against r²SCAN+rVV10": {"on_each_member's_sign": {"agree": 2, "disagree": 0}, "on_each_pair's_order": {"agree": 0, "disagree": 1}, "mean_difference": 0.57, "mean_absolute_difference_as_percent_of_the_mean_size": 25.1, "mean_absolute_difference_in_changes_between_members_as_percent_of_their_mean_size": 144.4}, "ωB97M-V on a cluster against r²SCAN+rVV10": {"on_each_member's_sign": {"agree": 2, "disagree": 0}, "on_each_pair's_order": {"agree": 1, "disagree": 0}, "mean_difference": 0.19, "mean_absolute_difference_as_percent_of_the_mean_size": 8.4, "mean_absolute_difference_in_changes_between_members_as_percent_of_their_mean_size": 33.3}}}, {"quantity": "the saddle's energy from the gas, in eV", "methods_and_checks": ["Plane-wave PAW DFT on slabs in VASP 6.6.1, with no zero-point terms. A learned potential proposed the structures, r²SCAN+rVV10 converged them, and any other method is a single point on those. Where 17 saddles from the same search were set against experiments, mostly for small molecules on silicon and metals, r²SCAN+rVV10's energy from the gas was off by 0.38 eV on average (70% of their mean size), and too low in 16. Against seven measured activation energies of eliminations from silanes, halodisilanes and germanes in the gas, r²SCAN+rVV10 with zero-point terms was off by 0.18 eV on average (8%), and missed our mark on the changes between like reactions (0.28 eV off, or about 100% of their mean size). On those molecules ωB97M-V (7%) and CCSD(T) (5%) met our marks. The highest step of one atom's removal didn't predict the measured activation energies of eight whole etches of Si and SiO₂, and missed our mark. Three of those, all by halogens or their atoms, had a stage for which no path to a stable product was found, and the other five were off by 0.8 eV on average (about 80%). These checks, and any counts of repeated searches, are from calculations in our DFT code, another code. The quickest 26 of 28 steps that were searched afresh in both codes had the same sort of outcome, though in one a search found only a part of the path. Their r²SCAN+rVV10 barriers and other energies differed by a mean 0.018 eV (under 2%), and by at most 0.05 eV but for two reaction energies (0.13 and 0.28 eV), whose searches probably found different products. The other 2 weren't compared. RPBE has no dispersion term, so can put a state that dispersion binds, as it does a large adsorbed molecule, far too high. The methods' agreement is therefore also counted without it. A value “on a cluster” is a hybrid's on the slab, corrected to the named method on a cluster that is cut from it, and so isn't independent of that hybrid's."], "members": [{"member": "0, (*O)₂SiF₂, bond to *O (a back bond)", "note": "Its own record lists a doubt.", "r²SCAN+rVV10": 2.02, "CCSD(T) on a cluster": 2.38, "HSE06-D3(BJ)": 2.33, "rev-vdW-DF2": 2.0, "RPBE": 2.8, "ωB97M-V on a cluster": 2.22}, {"member": "1, (*O)SiF₃, bond to *O (a back bond)", "note": "Its own record lists a doubt.", "r²SCAN+rVV10": 1.96, "CCSD(T) on a cluster": 2.39, "HSE06-D3(BJ)": 2.35, "rev-vdW-DF2": 2.02, "RPBE": 2.88, "ωB97M-V on a cluster": 2.23}], "agreement": {"margin": 0.03, "all methods but CCSD(T) on a cluster and RPBE and ωB97M-V on a cluster": {"on_each_member's_sign": {"agree": 2, "disagree": 0}, "on_each_pair's_order": {"agree": 0, "disagree": 0, "too_close_to_tell": 1}}, "all methods": {"on_each_member's_sign": {"agree": 2, "disagree": 0}, "on_each_pair's_order": {"agree": 0, "disagree": 1}}, "HSE06-D3(BJ) against r²SCAN+rVV10": {"on_each_member's_sign": {"agree": 2, "disagree": 0}, "on_each_pair's_order": {"agree": 0, "disagree": 0, "too_close_to_tell": 1}, "mean_difference": 0.35, "mean_absolute_difference_as_percent_of_the_mean_size": 17.6, "mean_absolute_difference_in_changes_between_members_as_percent_of_their_mean_size": 133.3}, "rev-vdW-DF2 against r²SCAN+rVV10": {"on_each_member's_sign": {"agree": 2, "disagree": 0}, "on_each_pair's_order": {"agree": 0, "disagree": 0, "too_close_to_tell": 1}, "mean_difference": 0.02, "mean_absolute_difference_as_percent_of_the_mean_size": 2.0, "mean_absolute_difference_in_changes_between_members_as_percent_of_their_mean_size": 133.3}, "CCSD(T) on a cluster against r²SCAN+rVV10": {"on_each_member's_sign": {"agree": 2, "disagree": 0}, "on_each_pair's_order": {"agree": 0, "disagree": 0, "too_close_to_tell": 1}, "mean_difference": 0.395, "mean_absolute_difference_as_percent_of_the_mean_size": 19.8, "mean_absolute_difference_in_changes_between_members_as_percent_of_their_mean_size": 116.7}, "RPBE against r²SCAN+rVV10": {"on_each_member's_sign": {"agree": 2, "disagree": 0}, "on_each_pair's_order": {"agree": 0, "disagree": 1}, "mean_difference": 0.85, "mean_absolute_difference_as_percent_of_the_mean_size": 42.7, "mean_absolute_difference_in_changes_between_members_as_percent_of_their_mean_size": 233.3}, "ωB97M-V on a cluster against r²SCAN+rVV10": {"on_each_member's_sign": {"agree": 2, "disagree": 0}, "on_each_pair's_order": {"agree": 0, "disagree": 0, "too_close_to_tell": 1}, "mean_difference": 0.235, "mean_absolute_difference_as_percent_of_the_mean_size": 11.8, "mean_absolute_difference_in_changes_between_members_as_percent_of_their_mean_size": 116.7}}}, {"quantity": "the adsorption energy, in eV", "methods_and_checks": ["Plane-wave PAW DFT on slabs in VASP 6.6.1, with no zero-point terms. A learned potential proposed the structures, r²SCAN+rVV10 converged them, and any other method is a single point on those. Where 17 saddles from the same search were set against experiments, mostly for small molecules on silicon and metals, r²SCAN+rVV10's energy from the gas was off by 0.38 eV on average (70% of their mean size), and too low in 16. Against seven measured activation energies of eliminations from silanes, halodisilanes and germanes in the gas, r²SCAN+rVV10 with zero-point terms was off by 0.18 eV on average (8%), and missed our mark on the changes between like reactions (0.28 eV off, or about 100% of their mean size). On those molecules ωB97M-V (7%) and CCSD(T) (5%) met our marks. The highest step of one atom's removal didn't predict the measured activation energies of eight whole etches of Si and SiO₂, and missed our mark. Three of those, all by halogens or their atoms, had a stage for which no path to a stable product was found, and the other five were off by 0.8 eV on average (about 80%). These checks, and any counts of repeated searches, are from calculations in our DFT code, another code. The quickest 26 of 28 steps that were searched afresh in both codes had the same sort of outcome, though in one a search found only a part of the path. Their r²SCAN+rVV10 barriers and other energies differed by a mean 0.018 eV (under 2%), and by at most 0.05 eV but for two reaction energies (0.13 and 0.28 eV), whose searches probably found different products. The other 2 weren't compared. RPBE has no dispersion term, so can put a state that dispersion binds, as it does a large adsorbed molecule, far too high. The methods' agreement is therefore also counted without it. A value “on a cluster” is a hybrid's on the slab, corrected to the named method on a cluster that is cut from it, and so isn't independent of that hybrid's."], "members": [{"member": "0, (*O)₂SiF₂, bond to *O (a back bond)", "note": "Its own record lists a doubt.", "r²SCAN+rVV10": -0.35, "CCSD(T) on a cluster": -0.29, "HSE06-D3(BJ)": -0.3, "rev-vdW-DF2": -0.29, "RPBE": 0.26, "ωB97M-V on a cluster": -0.29}, {"member": "1, (*O)SiF₃, bond to *O (a back bond)", "note": "Its own record lists a doubt.", "r²SCAN+rVV10": -0.22, "CCSD(T) on a cluster": -0.15, "HSE06-D3(BJ)": -0.12, "rev-vdW-DF2": -0.13, "RPBE": 0.21, "ωB97M-V on a cluster": -0.17}], "agreement": {"margin": 0.03, "all methods but CCSD(T) on a cluster and RPBE and ωB97M-V on a cluster": {"on_each_member's_sign": {"agree": 2, "disagree": 0}, "on_each_pair's_order": {"agree": 1, "disagree": 0}}, "all methods": {"on_each_member's_sign": {"agree": 0, "disagree": 2}, "on_each_pair's_order": {"agree": 0, "disagree": 1}}, "HSE06-D3(BJ) against r²SCAN+rVV10": {"on_each_member's_sign": {"agree": 2, "disagree": 0}, "on_each_pair's_order": {"agree": 1, "disagree": 0}, "mean_difference": 0.075, "mean_absolute_difference_as_percent_of_the_mean_size": 26.3, "mean_absolute_difference_in_changes_between_members_as_percent_of_their_mean_size": 38.5}, "rev-vdW-DF2 against r²SCAN+rVV10": {"on_each_member's_sign": {"agree": 2, "disagree": 0}, "on_each_pair's_order": {"agree": 1, "disagree": 0}, "mean_difference": 0.075, "mean_absolute_difference_as_percent_of_the_mean_size": 26.3, "mean_absolute_difference_in_changes_between_members_as_percent_of_their_mean_size": 23.1}, "CCSD(T) on a cluster against r²SCAN+rVV10": {"on_each_member's_sign": {"agree": 2, "disagree": 0}, "on_each_pair's_order": {"agree": 1, "disagree": 0}, "mean_difference": 0.065, "mean_absolute_difference_as_percent_of_the_mean_size": 22.8, "mean_absolute_difference_in_changes_between_members_as_percent_of_their_mean_size": 7.7}, "RPBE against r²SCAN+rVV10": {"on_each_member's_sign": {"agree": 0, "disagree": 2}, "on_each_pair's_order": {"agree": 0, "disagree": 1}, "mean_difference": 0.52, "mean_absolute_difference_as_percent_of_the_mean_size": 182.5, "mean_absolute_difference_in_changes_between_members_as_percent_of_their_mean_size": 138.5}, "ωB97M-V on a cluster against r²SCAN+rVV10": {"on_each_member's_sign": {"agree": 2, "disagree": 0}, "on_each_pair's_order": {"agree": 1, "disagree": 0}, "mean_difference": 0.055, "mean_absolute_difference_as_percent_of_the_mean_size": 19.3, "mean_absolute_difference_in_changes_between_members_as_percent_of_their_mean_size": 7.7}}}, {"quantity": "the reaction energy, in eV", "methods_and_checks": ["Plane-wave PAW DFT on slabs in VASP 6.6.1, with no zero-point terms. A learned potential proposed the structures, r²SCAN+rVV10 converged them, and any other method is a single point on those. Where 17 saddles from the same search were set against experiments, mostly for small molecules on silicon and metals, r²SCAN+rVV10's energy from the gas was off by 0.38 eV on average (70% of their mean size), and too low in 16. Against seven measured activation energies of eliminations from silanes, halodisilanes and germanes in the gas, r²SCAN+rVV10 with zero-point terms was off by 0.18 eV on average (8%), and missed our mark on the changes between like reactions (0.28 eV off, or about 100% of their mean size). On those molecules ωB97M-V (7%) and CCSD(T) (5%) met our marks. The highest step of one atom's removal didn't predict the measured activation energies of eight whole etches of Si and SiO₂, and missed our mark. Three of those, all by halogens or their atoms, had a stage for which no path to a stable product was found, and the other five were off by 0.8 eV on average (about 80%). These checks, and any counts of repeated searches, are from calculations in our DFT code, another code. The quickest 26 of 28 steps that were searched afresh in both codes had the same sort of outcome, though in one a search found only a part of the path. Their r²SCAN+rVV10 barriers and other energies differed by a mean 0.018 eV (under 2%), and by at most 0.05 eV but for two reaction energies (0.13 and 0.28 eV), whose searches probably found different products. The other 2 weren't compared. RPBE has no dispersion term, so can put a state that dispersion binds, as it does a large adsorbed molecule, far too high. The methods' agreement is therefore also counted without it. A value “on a cluster” is a hybrid's on the slab, corrected to the named method on a cluster that is cut from it, and so isn't independent of that hybrid's."], "members": [{"member": "0, (*O)₂SiF₂, bond to *O (a back bond)", "note": "Its own record lists a doubt.", "r²SCAN+rVV10": -0.32, "CCSD(T) on a cluster": -0.3, "HSE06-D3(BJ)": -0.25, "rev-vdW-DF2": -0.24, "RPBE": 0.37, "ωB97M-V on a cluster": -0.29}, {"member": "1, (*O)SiF₃, bond to *O (a back bond)", "note": "Its own record lists a doubt. It's to the lowest product found. The path's own is -0.05 eV in r²SCAN+rVV10.", "r²SCAN+rVV10": -0.27, "HSE06-D3(BJ)": -0.28, "rev-vdW-DF2": -0.33, "RPBE": -0.37}], "agreement": {"margin": 0.03, "all methods but CCSD(T) on a cluster and RPBE and ωB97M-V on a cluster": {"on_each_member's_sign": {"agree": 2, "disagree": 0}, "on_each_pair's_order": {"agree": 0, "disagree": 1}}, "all methods": {"on_each_member's_sign": {"agree": 1, "disagree": 1}, "on_each_pair's_order": {"agree": 0, "disagree": 1}}, "HSE06-D3(BJ) against r²SCAN+rVV10": {"on_each_member's_sign": {"agree": 2, "disagree": 0}, "on_each_pair's_order": {"agree": 0, "disagree": 0, "too_close_to_tell": 1}, "mean_difference": 0.03, "mean_absolute_difference_as_percent_of_the_mean_size": 13.6, "mean_absolute_difference_in_changes_between_members_as_percent_of_their_mean_size": 160.0}, "rev-vdW-DF2 against r²SCAN+rVV10": {"on_each_member's_sign": {"agree": 2, "disagree": 0}, "on_each_pair's_order": {"agree": 0, "disagree": 1}, "mean_difference": 0.01, "mean_absolute_difference_as_percent_of_the_mean_size": 23.7, "mean_absolute_difference_in_changes_between_members_as_percent_of_their_mean_size": 280.0}, "RPBE against r²SCAN+rVV10": {"on_each_member's_sign": {"agree": 1, "disagree": 1}, "on_each_pair's_order": {"agree": 0, "disagree": 1}, "mean_difference": 0.295, "mean_absolute_difference_as_percent_of_the_mean_size": 133.9, "mean_absolute_difference_in_changes_between_members_as_percent_of_their_mean_size": 1580.0}}}]}